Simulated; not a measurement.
{"formula": "Ni5O6", "space_group": "C2/m", "property": "surface energy and band edges", "of": {"face": "(1 1 0)", "termination": "O, with Ni at 0.27 Å beneath it as cut"}, "method": {"name": "r²SCAN on a slab, with HSE06 for the band edges that are marked so", "program": "dft", "known_error": "Magnets with a gap are untested, and on ten faces of other crystals ionisation energies were on average 0.8 eV too low in r²SCAN and 0.4 eV off in HSE06, and up to 1.7 and 1.1 too low."}, "notes": ["The slab was started in the crystal's magnetic order, and no other was tried at the face.", "The band edges given are the crystal's own.", "The surface stress is rough: in our test on one face of a metal, it went from 0.8 to 1.9 N/m with the mesh and the thickness.", "The moments are sizes, for each element's outermost atoms, however deep those lie. Each is within a sphere whose radius is about 0.4 of its atom's shortest bond, so a change in that bond at the face changes the value by that alone.", "The cut breaks 24.0 Ni–O (1.92 to 2.17 Å) bonds per nm², for the two new faces together.", "The slab's atoms weren't shaken in DFT, so any distortion that orders the orbitals at the face may have been missed. In our tests with a U on six faces whose ions have a choice of orbitals, shaking lowered two surface energies, by 12 and 23%.", "The slab is bare and stoichiometric. A learned potential (PET-OMat) chose its cut and starting positions, from which r²SCAN relaxed it, with its middle held. A reconstruction may have been missed.", "The remaining notes are on the crystal's structure and ground state.", "r²SCAN can choose the wrong magnetic order, or give one to a crystal that really has none."], "caution": "Some of these results are doubtful; see the notes after them.", "values": {"surface_energy_J_per_m2": 1.39, "ionisation_energy_eV": 5.53, "electron_affinity_eV": 5.4, "ionisation_energy_hse06_eV": 6.81, "electron_affinity_hse06_eV": 5.17, "work_function_eV": 5.41, "gap_at_face_eV": 0.0, "tensile_surface_stress_averaged_over_directions_N_per_m": 0.7, "outer_atoms_move_out_from_slab_middle_A": {"O": -0.18}, "moment_within_spheres_of_topmost_atoms_μB": {"Ni": 1.35}, "their_moment_within_spheres_in_the_crystal_μB": {"Ni": 0.84}}, "structure": {"cell": {"a": 5.099, "b": 8.631, "c": 5.066, "beta": 110.8}, "sites": [["Ni", "2a", 0, 0, 0], ["Ni", "4g", 0, 0.3393, 0], ["Ni", "4h", 0, 0.1695, 0.5], ["O", "4i", 0.2557, 0, 0.7836], ["O", "8j", 0.22, 0.1846, 0.2348]], "relaxed_in": "r²SCAN", "starting_structure": "a calculated one from the Materials Project", "slab": {"atoms": 55, "thickness_A": 20.9, "surface_cell": {"a": 5.01, "b": 5.07, "gamma": 100.4}}}, "ground_state": {"method": "r²SCAN", "program": "dft", "energy_above_hull_meV_per_atom": 44, "magnetic_order": "ferrimagnetic"}, "notes_on_the_results": {"notes": ["The slab has next to no gap. That may be because its faces have states of their own, but also because its d or f electrons have filled other orbitals than in the crystal, so all its values are doubtful.", "HSE06 was run on a mesh that is coarse for a slab with no gap, so its band edges are less sure.", "In r²SCAN+U (U = 2.4 eV on Ni) the crystal has a gap of 0.32 eV. Here it's relaxed and cut without the U, which our slabs keep only for closed shells, or for magnets with a clear gap. The slab's d or f electrons may still have settled in other orbitals than the crystal's, which isn't checked directly.", "The remaining notes are on the crystal's structure and ground state.", "Without a U, the gap in r²SCAN of a compound with moments on an open d shell can be several times too narrow."]}, "run_times": {"this_property": ["The learned potential PET-OMat, first guess at the structure, which DFT may not use (11 atoms): 8 s on 4 vCPUs (Intel Xeon).", "The learned potential PET-OMat, screening and relaxations of candidate slabs, 3 runs (at most 96 atoms): from 31 s (1 face) to 2.2 min (17 faces) on 16 vCPUs, summing to 3.8 min.", "r²SCAN relaxation in a fixed cell, 3 runs (spin-polarised, cell with vacuum): from 37 s (55 atoms, 12 k-points, 5 steps) to 2.5 min (66 atoms, 30 k-points, 5 steps) on 16 vCPUs (AMD EPYC), summing to 4.8 min.", "r²SCAN single point, 2 runs (spin-polarised): 45 s (11 atoms, 340 k-points) and 2.5 min (55 atoms, 20 k-points, cell with vacuum) on 4 vCPUs (Intel Xeon).", "r²SCAN single point, 3 runs (spin-polarised): from 9 s (11 atoms, 324 k-points) to 2.8 min (66 atoms, 63 k-points, cell with vacuum) on 16 vCPUs, summing to 4.1 min.", "r²SCAN relaxation in a fixed cell, 5 runs (spin-polarised, cell with vacuum): from 70 s (33 atoms, 25 k-points, 9 steps) to 4.7 min (99 atoms, 30 k-points, 5 steps) on 16 vCPUs (AMD EPYC), summing to 12 min.", "r²SCAN single point, 8 runs (spin-polarised): from 25 s (55 atoms, 6 k-points, cell with vacuum) to 7.2 min (99 atoms, 63 k-points, cell with vacuum) on 16 vCPUs (AMD EPYC), summing to 16 min.", "r²SCAN single point with band energies, 3 runs (spin-polarised, cell with vacuum): from 3.5 min (88 atoms, 20 k-points, bands at 22 k-points) to 8.9 min (99 atoms, 63 k-points, bands at 20 k-points) on 16 vCPUs (AMD EPYC), summing to 17 min.", "r²SCAN single point with band energies, 2 runs (11 atoms, bands at 1 k-point, spin-polarised): 9 s (4×4×4 k-mesh) and 19 s (192 k-points) on 4 vCPUs (AMD EPYC).", "HSE06 single point with band energies (11 atoms, 4×4×4 k-mesh, bands at 2 k-points, spin-polarised): 19 s on 16 vCPUs (AMD EPYC).", "HSE06 single point, 3 runs (spin-polarised, cell with vacuum): from 4.1 min (33 atoms, 16 k-points) to 14 min (66 atoms, 12 k-points) on 16 vCPUs (AMD EPYC), summing to 23 min.", "Together these used 22 vCPU-hours.", "These runs were for 3 cuts of its faces together."]}}